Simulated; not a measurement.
{"formula": "BiInIrO6", "space_group": "P-31c", "property": "orbital make-up of the electronic states", "method": {"name": "r²SCAN, with Löwdin's projections of the states", "program": "our DFT code", "known_error": "In our tests on 61 crystals, our DFT code and VASP agreed within 0.05 eV on a centre and 1 point on a share nine times in ten, but another choice of orbitals often changes a share by 10 to 60% of itself, and typically moves a centre by 0.1 eV, or by 0.3 for an early metal's d and 0.7 for a metal's p."}, "notes": ["Our DFT code projects the states on free atoms' orbitals, made orthogonal by Löwdin's method, and our own script averages over energy, so counts and shares are approximate.", "A shell's centre is the mean energy of the middle 80% of its filled states, over all its element's atoms, and its marks are the means around their 10% and 90% points. Its count includes its share of the bonds, so a formally empty shell has one too.", "What a shell has below the lowest energy that is counted, as in the 2s bands of N, O and F, is left out, so its count can be short.", "Energies are from the Fermi level, and states are counted down to −12 eV, or −17 for Bi 6s and In 5s. A shell may have gaps between its marks, so its centre is a mean and needn't be a level. Weight in a distant band can pull a mark far out, and the centre too.", "Densities of states are of both spins, and are converged to about 5%, except beside narrow peaks and in dips. Those at the Fermi level are averaged over about 0.1 eV, so beside a steep edge they take in its tail.", "The rest of the states lies in shells that aren't named, such as most elements' outer s, or in no orbital, as between the atoms. Most metals' empty p shells aren't projected on, so their neighbours' counts and shares take in part of that weight.", "These states are calculated without spin–orbit coupling, which would split Bi 6p, In 5p and Ir 5d.", "The remaining notes are on the crystal's structure and ground state.", "Without a U, r²SCAN can turn an insulating oxide or halide with moments into a metal.", "The magnetic orders were compared without spin–orbit coupling, which is strong on Ir, and can change which is lowest.", "r²SCAN can give a metal moments that are too large, or that the real one lacks, and can choose the wrong order."], "caution": "The crystal's structure or ground state is in some doubt; see the notes after the results.", "values": {"filled_shells": {"Bi 6s": {"electrons_per_atom": 1.8, "centre_eV": -8.82, "lower_mark_eV": -10.3, "upper_mark_eV": -1.4}, "Bi 6p": {"electrons_per_atom": 1.2, "centre_eV": -4.51, "lower_mark_eV": -7.0, "upper_mark_eV": -1.9}, "In 5s": {"electrons_per_atom": 0.5, "centre_eV": -5.49, "lower_mark_eV": -7.2, "upper_mark_eV": -2.4}, "In 5p": {"electrons_per_atom": 0.7, "centre_eV": -4.24, "lower_mark_eV": -6.9, "upper_mark_eV": -1.7}, "Ir 5d": {"electrons_per_atom": 6.1, "centre_eV": -5.06, "lower_mark_eV": -7.1, "upper_mark_eV": -0.8}, "O 2p": {"electrons_per_atom": 4.9, "centre_eV": -3.41, "lower_mark_eV": -6.6, "upper_mark_eV": -1.2}}, "states_at_the_fermi_level_per_eV_per_atom": 0.041, "mean_states_per_eV_per_atom_in_ranges_from_the_fermi_level": {"−1.5 to 0 eV": 0.45, "−0.3 to 0 eV": 0.15, "0 to 0.3 eV": 0.11, "0 to 1.5 eV": 0.22}, "shares_at_the_fermi_level_percent": {"O 2p": 52, "Ir 5d": 37, "Bi 6s": 5, "Bi 6p": 2, "In 5p": 1, "In 5s": 1, "the rest": 2}, "states_at_the_fermi_level_per_eV_per_atom_of_its_element": {"Bi 6s": 0.017, "Bi 6p": 0.009, "In 5s": 0.003, "In 5p": 0.004, "Ir 5d": 0.13, "O 2p": 0.032}}, "structure": {"cell": {"a": 5.416, "c": 9.487}, "sites": [["Bi", "2b", 0, 0, 0], ["In", "2c", "1/3", "2/3", 0.25], ["Ir", "2d", "2/3", "1/3", 0.25], ["O", "12i", 0.0308, 0.3784, 0.6357]], "relaxed_in": "r²SCAN", "starting_structure": "a calculated one from the Alexandria database"}, "ground_state": {"method": "r²SCAN", "program": "our DFT code", "energy_above_hull_meV_per_atom": 60, "magnetic_order": "antiferromagnetic"}, "notes_on_the_results": {"notes": ["Within 1.5 eV of the Fermi level the density of states, per eV and atom and averaged over about 0.1 eV, is highest (0.86) at −1.40 eV. Within 1.5 eV of the Fermi level it is lowest (0.000) at the upper end of that range.", "The remaining notes are on the crystal's structure and ground state.", "A non-collinear magnetic order, of which none was calculated, is likely to be lower.", "Spin–orbit coupling takes the ground state's density of states at the Fermi level from 0.04 to 0.10 per eV per atom."]}, "run_times": {"this_property": ["Our DFT code, r²SCAN single point with density of states (36 atoms, 112 k-points, 588-point k-mesh for the density of states, spin-polarised): 4.7 min on 16 vCPUs (AMD EPYC)."]}}